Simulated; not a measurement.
{"formula": "La3Ir2Ge4", "space_group": "C2/m", "property": "optical response and colour of a metal", "method": {"name": "r²SCAN", "program": "dft", "known_error": "In our tests on 21 metals, its reflectance near 633 nm missed the measured one by 4 percentage points in the median, but by 19 to 28 in copper, TiN and AuAl₂, and in an earlier test by 38 in VN."}, "notes": ["The spectrum is that of independent particles, without local fields or spin–orbit coupling. The free electrons' damping isn't calculated, but taken as 0.1 eV. The transitions between bands are smeared by 0.1 eV, and their lifetimes, which would smooth peaks and dips, are left out.", "A reflectance is a flat surface's at normal incidence, and the colour is that of its mirror reflection in daylight. They and ε are means over polarisations. The film is free-standing and has that mean ε, and the sunlight is AM1.5G. The sphere is far smaller than the wavelength, and a value for a range is a mean over photon energy.", "r²SCAN misplaces the f levels of La, so the transitions from or to them are unreliable.", "The lowest plasmon is taken as the first energy at which ε₁ rises through zero with an ε₂ under 2, or under 5 if that zero is sharp. The strongest peak of energy loss can lie far higher. Over 8 eV ε₁ often grazes zero, so the plasmon can be many eV wide, and another zero could have counted. Its energy hasn't been tested against measurement."], "values": {"unscreened_plasma_energy_of_free_electrons_eV": 2.78, "least_unscreened_plasma_energy_over_polarisations_eV": 2.12, "polarisation_of_plasmon_and_onset": "in the direction in which the crystal conducts best", "lowest_plasmon_eV": 14.59, "interband_onset_eV": null, "reflectance_percent": {"450 nm": 43, "550 nm": 46, "633 nm": 50, "650 nm": 49}, "permittivity_at_633_nm": {"ε1": 3.2, "ε2": 19}, "interband_ε2": {"0.5 eV": 43, "0.75 eV": 34, "1 eV": 28, "1.25 eV": 25, "1.5 eV": 23, "2 eV": 18, "3 eV": 13, "5 eV": 9.5}, "colour_CIELAB": {"L*": 74, "a*": 3, "b*": 3, "C*": 4}, "sunlight_absorbed_by_an_opaque_piece_percent": 49, "daylight_through_a_10_nm_film_percent": 29, "width_of_hyperbolic_range_eV": 0.0, "absorption_of_a_small_sphere_in_water_um2_per_um3": {"400 to 700 nm": 15, "700 to 1350 nm": 5.5}, "mean_interband_ε2_from_800_to_2500_nm": 30}, "structure": {"cell": {"a": 11.626, "b": 4.338, "c": 8.473, "beta": 109.66}, "sites": [["La", "2a", 0, 0, 0], ["La", "4i", 0.3869, 0, 0.3099], ["Ir", "4i", 0.3017, 0, 0.6362], ["Ge", "4i", 0.1073, 0, 0.3929], ["Ge", "4i", 0.2886, 0, 0.9234]], "relaxed_in": "r²SCAN", "starting_structure": "a calculated one from the Alexandria database"}, "ground_state": {"method": "r²SCAN", "program": "dft", "energy_above_hull_meV_per_atom": 34, "magnetic_order": "none"}, "notes_on_the_results": {"notes": ["The free electrons' plasma energy is 2.78 eV (3.1 at 21° from a, 3.1 along b and 2.1 at 41° from c). The plasmon is given for light polarised in the direction in which the crystal conducts best. That polarisation's ε₁ first rises through zero at 0.52 eV, but with an ε₂ of 64 that is too damped to count as a plasmon. The lowest zero that is sharp, or has little loss, is the plasmon at 14.59 eV.", "For light polarised in the direction in which the crystal conducts best, the ε₂ of the transitions between bands is already over 1 at 0.3 eV, the lowest energy that is looked at, so no onset is given. A clear window, in which it stays under 1 just above the plasmon, is looked for only where the plasmon lies under 5 eV.", "At 633 nm, by axis, ε is −0.98 + 20i at 27° from c, 4.3 + 20i along b and 6.4 + 15i at 47° from a. Depending on the polarisation, the reflectance runs from 44 to 54%, a contrast of 10 points.", "The absorption of a small sphere of it in water has no strong, clear peak between 0.5 and 5 eV, but rises to 53 μm² per μm³ by 5 eV. The sphere's plasmon needs ε₁ near −3.5 and a small ε₂.", "From 1.46 eV to 2.47 eV, ε₁ is negative for one polarisation and positive for another, and that is the widest of several such stretches. But to count as hyperbolic it has to be larger in size than ε₂ in both, and no such range is 0.05 eV wide. Within that stretch it comes nearest at 2.12 eV, where ε is −3.2 + 17i at 25° from c and 4.8 + 13i at 44° from a.", "The remaining notes are on the crystal's structure and ground state.", "Another structure of this formula, one from Alexandria in space group C2/m too but with its atoms arranged differently, lies 18 meV per atom below the crystal."]}, "run_times": {"this_property": ["r²SCAN single point with independent-particle optics (9 atoms, 288 k-points, 166 bands, k·p interpolation between the k-points): 3.2 min on 4 vCPUs (AMD EPYC)."]}}